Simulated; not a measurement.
{"formula": "C18H38N4O8", "space_group": "P-1", "property": "spin–orbit splittings at the band edges", "method": {"name": "r²SCAN with spin–orbit coupling", "program": "dft", "known_error": "In our tests on 11 semiconductors with no atom heavier than tellurium, r²SCAN's split-off energies were typically 5% under the measured ones (in Carrier and Wei, arXiv:cond-mat/0403409), while its gaps are usually too narrow, and its spin splittings have had only one test against measurement (Sakano et al., arXiv:1205.3005)."}, "notes": ["The bands, and so the gap, were made self-consistent with spin–orbit coupling, with no atom moved.", "The crystal has an inversion, which with time reversal keeps every level twofold, so no band's spins are split.", "Coordinates of k are in the reciprocal axes of the conventional cell.", "The remaining notes are on the crystal's structure and ground state.", "In a crystal of molecules, the gap in r²SCAN+rVV10 was typically 35 to 45% narrower than by G₀W₀ in our tests."], "values": {"r²SCAN_gap_without_the_coupling_eV": 5.38, "r²SCAN_gap_with_the_coupling_eV": 5.38, "valence_top_at": "near k = (0.52, 0.18, 0.44)", "conduction_bottom_at": "zone-boundary point k = (0, 0.5, 0.5)", "valence_spin_splitting_meV": 0, "valence_spin_splitting_coefficient_α_eV_Å": 0, "conduction_spin_splitting_meV": 0, "conduction_spin_splitting_coefficient_α_eV_Å": 0}, "structure": {"cell": {"a": 5.758, "b": 7.625, "c": 12.574, "alpha": 76.97, "beta": 81.78, "gamma": 78.29}, "sites": [["C", "2i", 0.0018, 0.2376, 0.0507], ["C", "2i", 0.0787, 0.5563, 0.9578], ["C", "2i", 0.166, 0.8694, 0.8678], ["C", "2i", 0.1834, 0.3787, 0.3667], ["C", "2i", 0.2972, 0.6633, 0.3872], ["C", "2i", 0.3128, 0.5997, 0.1985], ["C", "2i", 0.3484, 0.514, 0.3184], ["C", "2i", 0.4464, 0.81, 0.339], ["C", "2i", 0.4563, 0.7519, 0.1543], ["H", "2i", 0.0015, 0.2029, 0.9706], ["H", "2i", 0.0774, 0.5258, 0.8767], ["H", "2i", 0.1075, 0.7241, 0.3889], ["H", "2i", 0.1233, 0.6548, 0.1927], ["H", "2i", 0.1507, 0.7768, 0.6109], ["H", "2i", 0.184, 0.1964, 0.0736], ["H", "2i", 0.1804, 0.9388, 0.6604], ["H", "2i", 0.1808, 0.1282, 0.4702], ["H", "2i", 0.2119, 0.9462, 0.2214], ["H", "2i", 0.2636, 0.5184, 0.9776], ["H", "2i", 0.3332, 0.6044, 0.472], ["H", "2i", 0.3526, 0.2995, 0.8446], ["H", "2i", 0.3662, 0.4952, 0.1485], ["H", "2i", 0.4063, 0.9193, 0.3848], ["H", "2i", 0.3629, 0.2459, 0.6627], ["H", "2i", 0.4216, 0.8189, 0.0703], ["H", "2i", 0.4617, 0.188, 0.4292], ["H", "2i", 0.4894, 1.0003, 0.1903], ["H", "2i", 0.4663, 0.5553, 0.6758], ["O", "2i", 0.0316, 0.5832, 0.6483], ["O", "2i", 0.0809, 0.9942, 0.7905], ["O", "2i", 0.2136, 0.8929, 0.5919], ["O", "2i", 0.3842, 0.8292, 0.8807], ["N", "2i", 0.2803, 0.2234, 0.43], ["N", "2i", 0.3948, 0.8915, 0.2241]], "relaxed_in": "r²SCAN+rVV10", "starting_structure": "a measured one from the Crystallography Open Database"}, "ground_state": {"method": "r²SCAN+rVV10", "program": "dft", "energy_above_hull_meV_per_atom": 76, "magnetic_order": "none"}, "notes_on_the_results": {"notes": ["Without the coupling, neither edge is a threefold level that lies clear of the other bands, so no split-off energy is given.", "The remaining notes are on the crystal's structure and ground state.", "Its volume ends 7% smaller than in the measured structure from which it began. The calculation leaves out thermal and zero-point expansion."]}, "run_times": {"this_property": ["r²SCAN single point, 2 runs (68 atoms): 9 s (24 k-points) and 28 s (96 k-points) on 16 vCPUs (AMD EPYC).", "r²SCAN single point with band energies, 2 runs (68 atoms, 24 k-points): 16 s (bands at 60 k-points) and 22 s (bands at 81 k-points) on 16 vCPUs (AMD EPYC).", "r²SCAN+SOC single point with band energies (68 atoms, 24 k-points, with a search for the band edges over many further k-points): 26 s on 16 vCPUs (AMD EPYC).", "Together these used 27 vCPU-minutes."]}}